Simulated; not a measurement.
{"formula": "Sc10Ge3Bi3", "space_group": "P-62m", "property": "Bader charges", "method": {"name": "r²SCAN, with Bader's analysis of the density", "program": "our DFT code", "known_error": "In our tests on over 100 crystals, our DFT code's and VASP's mean charges of an element differed by 0.01 e in the median, and by about 0.3 e at most, in perchlorates, where our DFT code's match a calculation with all the electrons."}, "notes": ["Sites are numbered by element in the order of the structure's list, and are given only where an element's atoms differ by 0.05 e or more.", "A Bader charge is not an oxidation state: in a salt it's usually smaller, and in an alloy it also counts how the atoms share the space.", "Our own script averages the atoms' charges, and gives any maximum of the density on a bond between two like atoms of a non-metal or metalloid to those atoms.", "Electrons between the atoms, as in an electride, count as an atom's unless the density has a maximum there.", "The values leave out spin–orbit coupling."], "caution": "The crystal's structure or ground state is in some doubt; see the notes after the results.", "structure": {"cell": {"a": 8.292, "c": 5.963}, "sites": [["Sc", "3f", 0.2425, 0, 0], ["Sc", "3g", 0.7614, 0, 0.5], ["Sc", "4h", "1/3", "2/3", 0.2354], ["Ge", "3f", 0.6157, 0, 0], ["Bi", "3g", 0.3954, 0, 0.5]], "relaxed_in": "r²SCAN", "starting_structure": "a calculated one from the Alexandria database"}, "values": {"mean_charges_e": {"Sc": 1.27, "Ge": -2.26, "Bi": -1.98}, "charges_of_unlike_sites_e": {"Sc1": 1.34, "Sc2": 1.15, "Sc3": 1.31}, "mean_basin_volumes_Å3": {"Sc": 14.3, "Ge": 33.4, "Bi": 37.2}}, "ground_state": {"method": "r²SCAN", "program": "our DFT code", "energy_above_hull_meV_per_atom": 55, "magnetic_order": "antiferromagnetic", "kind_of_order_is_decided_in_this_method": false}, "notes_on_the_results": {"notes": ["The remaining notes are on the crystal's structure and ground state.", "The magnetic order is undecided, since the lowest states are too close to rank with confidence. DFT often gives a metal weak moments that the real one lacks, so this one's may not be real."]}, "run_times": {"this_property": ["Our DFT code, r²SCAN single point with Bader charges (32 atoms, 162 k-points, spin-polarised): 3.0 min on 16 vCPUs (AMD EPYC)."]}}